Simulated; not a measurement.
{"formula": "Y3NiAlS7", "space_group": "P6_3", "property": "electronic permittivity and Born charges", "method": {"name": "HSE06 perturbation theory, with the ions held, on the structure from r²SCAN, in its magnetic order", "program": "dft", "known_error": "In our tests of HSE06 on 15 magnetic insulators, beside four in which it gave no value or didn't finish, the electronic permittivity was typically 6% from the measured one, and no crystal's mean error was much over 10%, except in two compounds of Eu, whose values were 20 and 51% too high."}, "notes": ["The indices and the reflectance, at normal incidence, hold well below the gap and above the vibrations, and the polarisability is by Clausius and Mossotti's relation. A single permittivity is a mean over directions, and the single index and the reflectance follow from the mean electronic permittivity. The principal indices are listed lowest first, and the birefringence is their spread.", "Tensors have x along a and y in the plane of a and b, and a Born tensor is that of the atom at its site's listed position, with a row for each direction of the field. An element's sites are numbered in the structure's order.", "The structure's stability wasn't tested in HSE06.", "The remaining notes are on the crystal's structure and ground state.", "r²SCAN can choose the wrong magnetic order, or give one to a crystal that really has none."], "caution": "Some of these results are doubtful; see the notes after them.", "values": {"electronic_permittivity": 6.32, "refractive_index": 2.51, "principal_refractive_indices": [2.5, 2.5, 2.54], "birefringence": 0.04, "reflectance_below_the_gap": 0.186, "electronic_polarisability_Å3_per_formula_unit": 37.3, "electronic_permittivity_tensor": [[6.25, 0, 0], [0, 6.25, 0], [0, 0, 6.45]], "born_charges_e": [{"site": "Y", "mean": 3.97, "tensor": [[3.44, -0.16, 0.18], [-0.07, 4.8, 0.49], [0.18, 0.03, 3.68]]}, {"site": "Ni", "mean": 1.57, "tensor": [[1.16, -0.01, 0], [0.01, 1.16, 0], [0, 0, 2.39]]}, {"site": "Al", "mean": 2.6, "tensor": [[2.4, 0.04, 0], [-0.04, 2.4, 0], [0, 0, 2.99]]}, {"site": "S1", "mean": -2.32, "tensor": [[-2.17, -0.01, 0], [0.01, -2.17, 0], [0, 0, -2.62]]}, {"site": "S2", "mean": -2.28, "tensor": [[-2.47, 0.23, 0.22], [0.24, -2.35, -0.1], [0.34, -0.1, -2.02]]}, {"site": "S3", "mean": -2.31, "tensor": [[-2.36, -0.03, 0.14], [-0.12, -1.98, -0.5], [0.06, -0.27, -2.58]]}]}, "structure": {"cell": {"a": 9.578, "c": 6.148}, "sites": [["Y", "6c", 0.1545, 0.3769, 0], ["Ni", "2a", 0, 0, 0.3337], ["Al", "2b", "1/3", "2/3", 0.4258], ["S", "2b", "1/3", "2/3", 0.7883], ["S", "6c", 0.0907, 0.5694, 0.2717], ["S", "6c", 0.1003, 0.2314, 0.5945]], "relaxed_in": "r²SCAN", "starting_structure": "a calculated one from the Materials Project"}, "ground_state": {"method": "r²SCAN", "program": "dft", "energy_above_hull_meV_per_atom": 4, "magnetic_order": "antiferromagnetic"}, "notes_on_the_results": {"notes": ["The field's k-mesh was a little too coarse. So HSE06's response is corrected by half of the change that PBEsol+U shows from that mesh to a converged one, since HSE06's electronic permittivity changed by about that share in our tests. Uncorrected, the mean electronic permittivity is 6.21.", "The remaining notes are on the crystal's structure and ground state.", "Without a U, the gap in r²SCAN of a compound with moments on an open d shell can be several times too narrow."]}, "run_times": {"this_property": ["HSE06 single point (24 atoms, 12 k-points, spin-polarised): 65 s on 16 vCPUs (AMD EPYC).", "HSE06 DFPT permittivity and Born charges with their ground state (24 atoms, 12 k-points, spin-polarised): 31 min on 32 vCPUs (AMD EPYC).", "PBEsol+U single point (24 atoms, 36 k-points, spin-polarised): 40 s on 4 vCPUs (AMD EPYC).", "PBEsol+U single point (24 atoms, 96 k-points, spin-polarised): 26 s on 16 vCPUs (AMD EPYC).", "PBEsol+U single point with band energies, 2 runs (24 atoms, 96 k-points, spin-polarised): 43 s (bands at 41 k-points) and 52 s (bands at 60 k-points) on 16 vCPUs (AMD EPYC).", "PBEsol+U DFPT permittivity and Born charges with their ground state, 2 runs (24 atoms, spin-polarised): 2.0 min (12 k-points) and 8.2 min (45 k-points, 96-point k-mesh for the field's response in a reduced basis) on 16 vCPUs (AMD EPYC).", "Together these used 20 vCPU-hours."]}}